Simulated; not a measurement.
{"formula": "BiCuS2", "space_group": "Pnma", "property": "point defect", "of": {"defect": "interstitial S"}, "method": {"name": "HSE06 supercell at one k-point, with the atoms held where r²SCAN+rVV10 left them after a search in PBEsol, and corrected for its size", "program": "VASP 6.6.1, with our DFT code for the band gap and the permittivities, and pydefect 0.10.1 for the correction", "known_error": "This sort of defect wasn't checked systematically, but donors' levels deeper than 0.1 eV were 0.3 eV from measured ones on average, and anion vacancies' 0.5 eV."}, "notes": ["Charges from +2 to −2 were calculated, in a supercell of 64 atoms whose images lie 9.9 Å apart. There, at one mean-value k-point, away from Γ, VASP relaxed 16 defect structures with PBEsol, and then, with r²SCAN+rVV10, the best at each charge that the defect held. A relaxation stops, often at its first step in the second functional, once it is predicted to gain under 4 meV more in the first or 8 meV in the second, and that gain is counted. One that runs out of steps may have up to 50 meV left. The size correction (after Kumagai and Oba) uses a static permittivity of 17 to 38 by axis.", "Each charge's spin was chosen at a k-point that splits degenerate levels, and in PBEsol unless another came close there, so a higher one may be the true one. Only its likeliest places were calculated, so a lower one may have been missed. Only the nearest neighbours are listed, so longer bonds may be left out.", "The remaining notes are on the crystal's structure and ground state.", "r²SCAN+rVV10 puts Cu's and Ag's filled d levels too high, so such a compound's gap is typically 0.6 to 1.1 eV too narrow, and can close.", "With spin–orbit coupling a gap in r²SCAN+rVV10 is usually too narrow, so it needn't be nearer the real one than the gap without."], "caution": "Some of these results are doubtful; see the notes after them.", "values": {"host_band_gap_eV": 1.3, "stable_charges": [0, -2], "further_charges_may_be_stable": true, "transition_levels": [{"charges": "0/-2", "above_valence_band_eV": 1.27, "below_conduction_band_eV": 0.03}]}, "structure": {"cell": {"a": 6.18, "b": 3.891, "c": 14.362}, "sites": [["Bi", "4c", 0.2323, 0.25, 0.0623], ["Cu", "4c", 0.2443, 0.25, 0.8285], ["S", "4c", 0.1389, 0.25, 0.4011], ["S", "4c", 0.377, 0.25, 0.6804]], "relaxed_in": "r²SCAN+rVV10", "starting_structure": "a measured one from the Crystallography Open Database"}, "ground_state": {"method": "r²SCAN+rVV10", "program": "our DFT code", "energy_above_hull_meV_per_atom": 0, "magnetic_order": "none"}, "notes_on_the_results": {"notes": ["VASP then ran HSE06 on four of the defect's structures and on the perfect cell, with the atoms held. Those are the states that were stable in r²SCAN or might become so, and the hybrid hasn't tested any other charge. The valence-band top is the perfect cell's highest level, moved by r²SCAN's step from its k-point to the true top, and the gap of 1.3 eV is HSE06's by our DFT code. These values leave out spin–orbit coupling, which narrows the ground state's gap by 0.17 eV.", "A charge of +1 isn't counted, since its last carriers may belong to the host, and stay near the defect only in so small a cell. But it may be a real state of the defect.", "As the Fermi level rises through the gap, the defect's charge seems to go from +1 to 0, then −2. (+1/0) isn't settled, and came out 0.15 eV above the valence-band top and 1.15 eV below the conduction-band bottom. (0/−2) lies 1.27 eV above the valence-band top and 0.03 eV below the conduction-band bottom. It takes more than one electron at once (negative U), and there the charge −1 lies 0.45 eV higher.", "Counting from the valence-band top, the study from r²SCAN+rVV10's energies, in the same gap, has (0/−2) at 1.21 eV.", "At a charge of −2, it has 2 Cu at 2.29 Å and 1 Bi at 2.54 Å. At a charge of 0, it has 1 S at 2.00 Å and 2 Cu at 2.36 Å, and one S atom has moved 0.9 Å away from it. At a charge of +1, with one unpaired electron and 55% of the atoms' spin on two S and two Cu, it has 1 S at 1.99 Å and 2 Cu at 2.34 Å, and one S atom has moved 0.9 Å away from it.", "At a charge of +1, HSE06 leaves a force of 0.8 eV/Å, net of any in the perfect cell, on an atom, so that state might gain up to some tenths of an eV by relaxing.", "That near the conduction-band bottom, and at so high a charge, (0/−2) may not lie in the gap at all, given the error of the correction for the cell's size."]}, "run_times": {"this_property": ["Our DFT code, r²SCAN single point, 2 runs (16 atoms): 7 s (24 k-points) and 14 s (112 k-points) on 4 vCPUs (AMD EPYC).", "Our DFT code, r²SCAN single point with band energies, 2 runs (16 atoms, 80 k-points): 9 s (bands at 52 k-points) and 12 s (bands at 103 k-points) on 16 vCPUs (AMD EPYC).", "Our DFT code, r²SCAN single point with band energies, 2 runs (16 atoms): 16 s (80 k-points, bands at 22 k-points) and 18 s (64 k-points, bands at 4 k-points) on 4 vCPUs (AMD EPYC).", "Our DFT code, HSE06 single point with band energies (16 atoms, 64 k-points, bands at 5 k-points): 2.5 min on 32 vCPUs (AMD EPYC).", "Our DFT code, r²SCAN DFPT Γ-point phonons, permittivity and Born charges with their ground state (16 atoms, 80 k-points, 288-point k-mesh for the density and further k-points of its own for the field's response): 4.0 min on 16 vCPUs (AMD EPYC).", "pydefect, finite-size charge corrections, 18 runs: 2 to 3 s each on 4 vCPUs, summing to 51 s.", "Its runs, timed or not, include those on the perfect crystal, and the semilocal search for the defect's structures."]}}